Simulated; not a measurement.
{"formula": "KZn4(BO3)3", "space_group": "P2/c", "property": "relaxed structure and ground state", "method": {"name": "r²SCAN0", "program": "dft", "in_general": "The crystal is relaxed with density functional theory in a plane-wave PAW code, using r²SCAN0, a hybrid of r²SCAN with a quarter of exact exchange, with spin. DFT starts from a learned potential's guess (PET-MAD or PET-OMat) where that lies near the starting structure, and from the starting structure too where the guess goes far. A few collinear magnetic orders are tried wherever a moment survives, and the relaxation keeps the starting symmetry unless such an order lowers it. All this is at 0 K, for perfectly ordered crystals, without zero-point energy, spin–orbit coupling, a Hubbard U or long-range dispersion forces. Here r²SCAN relaxes each crystal first and searches its magnetic orders. r²SCAN0 then relaxes it again on a coarser k-mesh, and its energy is corrected to the usual mesh by the change that r²SCAN shows between the two. In HSE06, where we tested it, that leaves an error of about 2 meV per atom in an insulator, and up to 20 in a metal. Where both functionals give a crystal no moments and a gap of over 0.15 eV, and r²SCAN shows that the coarser mesh displaces its structure, that is corrected in the same way."}, "structure": {"cell": {"a": 6.867, "b": 4.97, "c": 12.516, "beta": 92.98}, "sites": [["K", "2e", 0, 0.1904, 0.25], ["Zn", "4g", 0.2088, 0.3365, 0.5605], ["Zn", "4g", 0.4886, 0.1516, 0.1238], ["B", "2f", 0.5, 0.6557, 0.25], ["B", "4g", 0.1879, 0.1512, 0.9515], ["O", "2f", 0.5, 0.3797, 0.25], ["O", "4g", 0.0396, 0.2495, 0.8901], ["O", "4g", 0.2594, 0.1075, 0.4352], ["O", "4g", 0.2748, 0.2946, 0.0355], ["O", "4g", 0.4078, 0.2067, 0.6677]], "relaxed_in": "r²SCAN0", "starting_structure": "a measured one from the Crystallography Open Database", "before_relaxation": {"space_group": "P2/c", "cell": {"a": 6.882, "b": 4.994, "c": 12.575, "beta": 92.95}, "sites": [["K", "2e", 0, 0.2044, 0.25], ["Zn", "4g", 0.2083, 0.3351, 0.5602], ["Zn", "4g", 0.4894, 0.1532, 0.1239], ["B", "2f", 0.5, 0.6592, 0.25], ["B", "4g", 0.1901, 0.1554, 0.9513], ["O", "2f", 0.5, 0.3815, 0.25], ["O", "4g", 0.0417, 0.2567, 0.8897], ["O", "4g", 0.2575, 0.1056, 0.4347], ["O", "4g", 0.2755, 0.2961, 0.035], ["O", "4g", 0.4067, 0.204, 0.668]]}}, "values": {"volume_Å3_per_atom": 12.55, "density_g_per_cm3": 3.71, "formation_energy_eV_per_atom": -2.199, "band_gap_eV": 5.84, "least_direct_gap_eV": 5.86, "magnetic_order": "none"}, "measured": ["Measured at an unlisted temperature: a = 6.882 Å, b = 4.994 Å, c = 12.575 Å and β = 92.95° (Chen et al., Solid State Sciences, 2004; COD 1510922). The relaxed volume is 1.2% smaller. In the measured cell, the relaxed fractional coordinates put every atom within 0.07 Å of its measured place."], "notes_on_the_results": {"notes": ["Relaxed KZn₄(BO₃)₃: space group P2/c, 34 atoms in the primitive cell, 12.55 Å³ per atom, 3.71 g/cm³", "Neighbours: K has 12 O (4 at 2.81 to 2.88 and 8 at 3.29 to 3.62 Å) [2 more O at 4.26 Å]. Zn1 and Zn2 have 4 O at 1.89 to 1.98 Å [ZnO₄ tetrahedron, angles 102 to 120°]. B1 and B2 have 3 O at 1.34 to 1.40 Å. O1 has 1 B at 1.37 Å, 2 Zn at 1.94 Å and 2 K at 3.56 Å. O2 has 1 B at 1.34 Å, 1 Zn at 1.89 Å (B–O–Zn 125°) and 2 K at 2.81 and 3.29 Å. O3 has 1 B at 1.40 Å, 2 Zn at 1.93 and 1.98 Å and 1 K at 2.88 Å. O4 has 1 B at 1.38 Å, 2 Zn at 1.92 and 1.93 Å and 1 K at 3.40 Å. O5 has 1 B at 1.36 Å and 2 Zn at 1.95 and 1.97 Å. The shortest Zn–Zn distance is 3.16 Å, K–B 3.25 Å and K–Zn 3.68 Å.", "Formation energy: −2.199 eV per atom, from bcc K (space group Im-3m), hcp Zn (space group P6_3/mmc), α-rhombohedral B (space group R-3m) and O₂ molecules.", "Magnetism: no moments.", "r²SCAN had relaxed the crystal to 12.64 Å³ per atom.", "Band gap (r²SCAN0): 5.84 eV, indirect, from the zone-boundary point k = (0.5, 0.5, 0) to Γ. The least direct gap is 5.86 eV, at Γ. On this structure r²SCAN's gap is 3.46 eV, and its least direct gap is 3.47 eV. Here k is in the reciprocal axes of the conventional cell."]}, "run_times": {"this_calculation": ["The learned potential PET-MAD, first guess at the structure, which DFT may not use (34 atoms): 19 s on 4 vCPUs (Intel Xeon).", "r²SCAN single point, 3 runs (34 atoms): from 7 s to 9 s (both of those: 96 k-points) on 16 vCPUs (AMD EPYC), summing to 24 s.", "r²SCAN single point (34 atoms, 8 k-points): 7 s on 4 vCPUs (AMD EPYC).", "r²SCAN relaxation (34 atoms, 24 k-points, 5 steps): 7 s on 16 vCPUs (AMD EPYC).", "r²SCAN0 relaxation (34 atoms, 8 k-points, 5 steps): 1.7 min on 16 vCPUs (Intel Xeon).", "r²SCAN single point with band energies, 2 runs (34 atoms, 24 k-points): 5 s (bands at 15 k-points) and 12 s (bands at 77 k-points) on 16 vCPUs (AMD EPYC).", "r²SCAN0 single point with band energies (34 atoms, 18 k-points, bands at 1 k-point): 28 s on 16 vCPUs (AMD EPYC).", "Together these used 49 vCPU-minutes."]}}